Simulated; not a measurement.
{"formula": "NiP3O9", "space_group": "Pbcm", "property": "refractive index and optical absorption", "method": {"name": "r²SCAN+U by independent particles, moved to HSE06's gap, without excitons, local fields, phonons or spin–orbit coupling", "program": "dft", "known_error": "We have no test on magnets, and in our tests on 54 other crystals with direct gaps over 1.2 eV, it missed the refractive index measured below the gap by 3% on average."}, "notes": ["The onsets share the error of HSE06's gap. In our tests on 44 magnetic insulators of 3d metals, HSE06 missed the measured gap, mostly an edge of absorption, by 0.7 eV on average, and was usually too wide.", "The remaining notes are on the crystal's structure and ground state.", "In our tests on oxides, the gap in r²SCAN with a U missed measured ones by 0.5 eV on average, and was about as often too wide as too narrow.", "r²SCAN+U can choose the wrong magnetic order, or give one to a crystal that really has none."], "caution": "Some of these results are doubtful; see the notes after them.", "structure": {"cell": {"a": 4.932, "b": 11.71, "c": 12.825}, "sites": [["Ni", "4a", 0, 0, 0], ["P", "4c", 0.2241, 0.25, 0], ["P", "8e", 0.5089, 0.5832, 0.1334], ["O", "4d", 0.3936, 0.1004, 0.25], ["O", "8e", 0.0662, 0.152, 0.5437], ["O", "8e", 0.2142, 0.5605, 0.1283], ["O", "8e", 0.3113, 0.5053, 0.5829], ["O", "8e", 0.4242, 0.2073, 0.0884]], "relaxed_in": "r²SCAN+U (U = 2.4 eV on Ni)", "starting_structure": "a calculated one from the Alexandria database"}, "values": {"refractive_index_at_long_wavelengths": 1.72, "electronic_permittivity": 2.95, "refractive_index_at_589_nm": 1.84, "refractive_index_at_589_nm_by_polarisation": {"along a": 2.01, "along b": 1.82, "along c": 1.67}, "birefringence_at_long_wavelengths": 0.22, "birefringence_at_589_nm": 0.341, "abbe_number": null, "onset_of_direct_absorption_at_1_per_μm_eV": 2.54, "onset_above_band_gap_eV": 0.06, "onset_of_direct_absorption_at_10_per_μm_eV": 2.89, "direct_absorption_at_589_nm_per_μm": 0, "efficiency_of_an_ideal_solar_cell_0.5_μm_thick_by_direct_absorption_percent": 9.2}, "ground_state": {"method": "r²SCAN+U", "program": "dft", "energy_above_hull_meV_per_atom": 56, "magnetic_order": "antiferromagnetic"}, "notes_on_the_results": {"notes": ["Every transition is moved up by 1.56 eV, which makes the least direct gap 2.47 eV, as in HSE06. That is also its band gap.", "The transition across r²SCAN+U's least direct gap is forbidden or nearly so: its Kane energy 2|p|²/m is under 0.01 eV. No transition at that point up to 3.0 eV higher has a mean Kane energy of 1 eV.", "Some polarisation reaches 1 per μm at 2.51 eV, and at 2.82 eV all of them do, a spread of 0.31 eV. By axis, it is first reached at 2.51 eV along a, 2.56 eV along b and 2.82 eV along c. In between, the strongest absorption falls back to 0.05 per μm, at 2.74 eV.", "Up to 9 eV, the mean ε₂, smoothed by 0.1 eV, has peaks of 3.4 at 3.2 eV, 1.3 at 6.2 eV and 0.68 at 7.0 eV.", "The mean index rises by 0.1950 from 656 to 486 nm, for an Abbe number of 4.3, which doesn't count, since the crystal absorbs at or near those wavelengths.", "Sunlight (AM1.5G) offers 6.5 mA/cm² above the band gap of 2.47 eV, of which a film 500 nm thick on a mirror, with no reflection at its front, absorbs 4.6. With only the radiative loss of a perfect absorber with that gap, a film's efficiency would be 9.2%. That is as uncertain as the absorption near the edge.", "The shift exceeds the gap that it corrects, so the strength of the absorption near the edge is uncertain. Where that absorption is strong, the index is uncertain too, even at long wavelengths. In a magnet one shift for all transitions is crude, and those within an ion's own shell, which colour many such crystals, are missing."]}, "run_times": {"this_property": ["HSE06 single point with band energies (104 atoms, 4 k-points, bands at 2 k-points, spin-polarised): 2.2 min on 32 vCPUs (AMD EPYC).", "r²SCAN+U single point with independent-particle optics (104 atoms, 36 k-points, 700 bands, k·p interpolation between the k-points, spin-polarised): 7.6 min on 16 vCPUs (AMD EPYC).", "r²SCAN+U single point with independent-particle optics (104 atoms, 36 k-points, 1 k-point for the optics, 172 empty bands, spin-polarised): 8.3 min on 16 vCPUs (AMD EPYC).", "Together these used 5.4 vCPU-hours."]}}